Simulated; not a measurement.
{"material": "amorphous Al₅₇Si₂₅Mg₁₈ oxide", "family": "silicate glasses and oxynitrides", "design": {"base": "Al", "second": "Si", "second_percent": 25, "third": "Mg", "third_percent": 18, "fourth": null, "fourth_percent": 0, "nitrogen": 0}, "nominal_atomic_percent": {"Al": 22.49, "Mg": 7.1, "O": 60.55, "Si": 9.86}, "method": "The learned potential PET-MAD-S 1.6 cooled 6 melts of about 98 atoms (starting temperature 3500 to 4300 K) at 76 to 95 K/ps, with its pressure corrected to DFT's, to 45% of their starting temperature, and then to 300 K in a few ps. r²SCAN+rVV10 then relaxed each glass's atoms and volume at 0 K. Springs kept the hot anions from pairing. So fast a quench leaves more disorder than a real glass has, and the composition may really crystallise or unmix. VASP then calculated the cells in r²SCAN+rVV10 at one k-point, without spin. A learned potential proposes how the ions follow a strain or a field, and directions in which it slides are pinned. That can leave one cell's modulus a fifth too high. The moduli are Voigt's averages, an upper bound. Neighbours are counted within 1.32 times the cation's usual distance to its three nearest anions, and their means are over the cations. The mean bond length averages each kind of bond's median. The formation energy is from the elements' crystals and molecules, with no correction. The electrons' responses are plain r²SCAN's. The spectrum is of independent electrons on a finer mesh, with the empty bands raised by HSE06's shift. Tauc's line is fitted where α is 30,000 to 200,000 per cm, and no gap is given where it ends well below the cells' lowest transitions. The index is at 633 nm, from ε∞ in a finite field, with that spectrum's dispersion.", "check_against_measurements": {"summary": "Against measurements on dense films and bulk glasses of oxides and oxynitrides, this method's mean error, and its root-mean-square error in a change, were: density 1% low and 5% (45 cases); Young's modulus 18% low and 21% (29 cases); index 1% high and 3% (34 cases); dielectric constant κ 3% low and 37% (76 cases); Tauc gap 13% low and 23% (31 cases, and 1 with no value). Over amorphous materials of all sorts, they were 1% high and 2% for 50 bond lengths, and 1% high and 13% for 53 coordination numbers. No formation energy or thermal conductivity was compared.", "properties": {"density": {"bar": "met", "least_change_taken_as_resolved": "12%"}, "Young's modulus": {"bar": "missed, with an error in a change of 21% (23% among films), against a bar of 11% and 64% for predicting no change", "least_change_taken_as_resolved": "26%"}, "refractive index": {"bar": "missed, with an error in a change of 4.1% among films, against a bar of 3.5% and 19% for predicting no change", "least_change_taken_as_resolved": "7%"}, "dielectric constant κ": {"bar": "missed, with an error in a change of 37% (45% among films), against a bar of 15% and 90% for predicting no change", "least_change_taken_as_resolved": "45%"}, "Tauc gap": {"bar": "missed, with an error in a change of 23%, against a bar of 9% and 39% for predicting no change", "least_change_taken_as_resolved": "26%"}, "mean bond length": {"bar": "missed, with an error in a change of 2.7% among films, against a bar of 2% and 22% for predicting no change", "least_change_taken_as_resolved": "4%"}, "mean coordination number": {"bar": "missed, with an error in a change of 13% (15% among films), against a bar of 10% and 69% for predicting no change", "least_change_taken_as_resolved": "17%"}}}, "density_g_per_cm3": {"mean": 2.932, "standard_error": 0.043, "cells": 6}, "youngs_modulus_gpa": {"mean": 121.786, "standard_error": 5.057, "cells": 6}, "refractive_index": {"mean": 1.62, "standard_error": 0.011, "cells": 4}, "static_dielectric_constant": {"mean": 7.936, "standard_error": 0.478, "cells": 4}, "tauc_gap_ev": {"mean": 5.745, "standard_error": 0.032, "cells": 4}, "mean_coordination": {"mean": 4.517, "standard_error": 0.034, "cells": 6}, "mean_bond_length_angstrom": {"mean": 1.819, "standard_error": 0.005, "cells": 6}, "formation_energy_ev_per_atom": {"mean": -3.107, "standard_error": 0.005, "cells": 6}, "neighbours": {"Al": {"O": {"number": 4.561, "median_distance_angstrom": 1.809}}, "Mg": {"O": {"number": 5.095, "median_distance_angstrom": 2.055}}, "O": {"Al": {"number": 1.691, "median_distance_angstrom": 1.809}, "Mg": {"number": 0.601, "median_distance_angstrom": 2.055}, "Si": {"number": 0.652, "median_distance_angstrom": 1.629}}, "Si": {"O": {"number": 4.0, "median_distance_angstrom": 1.629}}}, "spectrum": {"note": "Near and below the gap it includes the defect states that so fast a quench leaves.", "photon_energy_ev": [4.7, 5.2, 5.7, 6.2, 6.7, 7.2, 7.7, 8.2, 8.7], "epsilon_2": [0.0, 0.001, 0.01, 0.047, 0.131, 0.286, 0.44, 0.67, 0.825]}, "notes_on_the_results": {"remarks": ["HSE06's highest filled and lowest empty levels at Γ, which may be a defect's, lie 5.62, 5.55, 5.58, 5.20 eV apart in the cells. It puts the six levels on each side of the gap 1.15 eV further apart, on average, than r²SCAN does.", "Tauc's line is fitted to the cells' mean r²SCAN spectrum of independent electrons, raised by that much, where α is 30,000 to 200,000 cm⁻¹. α first reaches 10,000 cm⁻¹ at 6.25 eV and 100,000 cm⁻¹ at 7.80 eV.", "The cells' own indices are 1.610, 1.623, 1.650, 1.596, and those cells' mean density is 2.916 g/cm³."]}, "run_times": ["melt and quench on the learned potential PET-MAD-S 1.6, 6 runs (96 to 99 atoms): 3,153 to 9,268 s each on 4 vCPUs (AMD EPYC, Intel Xeon).", "r²SCAN+rVV10 relaxation in VASP, 6 runs (96 to 99 atoms): 163 to 496 s each on 16 vCPUs (AMD EPYC, Intel Xeon).", "r²SCAN response to a field in VASP, 4 runs (96 to 99 atoms): 408 to 1,004 s each on 16 vCPUs (AMD EPYC, Intel Xeon).", "r²SCAN+rVV10 force constants in VASP, 4 runs (96 to 99 atoms): 326 to 506 s each on 16 vCPUs (AMD EPYC, Intel Xeon).", "r²SCAN+rVV10 elastic constants in VASP, 6 runs (96 to 99 atoms): 472 to 888 s each on 16 vCPUs (AMD EPYC, Intel Xeon).", "HSE06 levels in VASP, 4 runs (96 to 99 atoms): 90 to 156 s each on 16 vCPUs (AMD EPYC, Intel Xeon).", "r²SCAN optical spectrum in VASP, 4 runs (96 to 99 atoms): 254 to 369 s each on 16 vCPUs (AMD EPYC, Intel Xeon)."]}